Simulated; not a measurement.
{"title": "First ligand exchange, on β-Si₃N₄(0001) with 6.0 OH and 6.0 NH per nm²: Hf(NMe₂)₄ binds at O–H and loses NMe₂ as HNMe₂", "sort": "first ligand exchange", "process": "Steps of this sort occur in a precursor's half-cycle of atomic layer deposition. These molecules and this surface are one of many combinations that were calculated for comparison, and need not be a working process.", "equation": "O–H* + Hf(NMe₂)₄ → O–Hf(NMe₂)₃* + HNMe₂", "notation": "A star marks what is bound to the surface. NMe₂ is dimethylamido.", "surface": "β-Si₃N₄(0001) with 6.0 OH and 6.0 NH per nm²", "molecules": ["Hf(NMe₂)₄, tetrakis(dimethylamido)hafnium (TDMAH)", "HNMe₂, dimethylamine"], "series": [{"series": "on several surfaces: Hf(NMe₂)₄ binds at X–H and loses NMe₂ as HNMe₂", "what_changes": "the surface", "here": "β-Si₃N₄(0001) with 6.0 OH and 6.0 NH per nm²"}, {"series": "on β-Si₃N₄(0001) with 6.0 OH and 6.0 NH per nm²: M(NMe₂)₄ binds at O–H and loses NMe₂ as HNMe₂", "what_changes": "the central atom M", "here": "Hf"}, {"series": "on β-Si₃N₄(0001) with 6.0 OH and 6.0 NH per nm²: HfL₄ binds at O–H and loses L as HL", "what_changes": "the ligand L", "here": "NMe₂"}], "method": {"slab": "The slab was cut from the bulk crystal, with five atomic planes. Its lowest layers are held at the bulk's places, and their cut bonds are capped with H. Its top was annealed with the learned potential PET-MAD-S 1.6, and r²SCAN+rVV10 then chose among several forms. The cell has r²SCAN+rVV10's own lattice constants. The crystal's own narrow channels run straight through the slab, to its held back. Its lowest empty level lies at its back. For this record DFT relaxed all but the 60 held atoms of the slab's 150 (Si₄₅N₆₀H₃₆O₉), in a periodic cell of 13.16 by 13.16 Å at 120° (1.50 nm²) that is 30 Å high.", "dft": "Plane-wave PAW DFT in our DFT code, with a cutoff of 540 eV (around which the plane waves fade out), the Γ point alone, Gaussian smearing of 0.01 eV and a dipole correction. Each gas is one molecule in a box, at the same cutoff. Structures were converged on r²SCAN+rVV10's own forces, to 0.03 eV/Å unless a doubt says otherwise, by our optimiser, in which a learned potential only chooses the next point. Each energy is then a single point with a search for lower electronic states, magnetic ones included. The values in HSE06-D3(BJ), rev-vdW-DF2, RPBE and ωB97M-V are such single points on r²SCAN+rVV10's structures, and not those methods' own minima or saddles. RPBE has no dispersion term, so can put a state that dispersion binds, as it does a large adsorbed molecule, far too high.", "search": "Paths were searched with the potential PET-MAD (PET-MAD-S 1.6, learned from r²SCAN without spin), with D3(BJ) added. From 4 choices of reacting atoms it relaxed 224 poses with the bonds half made, tried to climb from 32 of them to saddles, and drove the bonds from 20 other starts, and found 47 paths, repeats included. The choices were of these sorts: at an OH bonded to one Si, with that group's own hydrogen; at an OH bonded to one Si, with that group's own hydrogen, from a start that also touches an OH bonded to one Si. A second learned potential made 172 further searches for saddles and relaxed 200 poses of the adsorbed gas. 5 of the lowest paths were then tried in DFT. The record gives one that runs downhill from the gas if there is one, and otherwise the lowest, preferring those without side reactions. A lower path, or another reaction altogether, may exist. Any barrier between the gas and the path's start wasn't searched for in DFT.", "zero_point_terms": "They are harmonic, from the vibrations of 19 atoms at and around the reacting bonds, with all the others held. Each is for r²SCAN+rVV10's own states, and needn't suit a method whose value is between others. None is given for a value whose free molecule isn't wholly among those atoms.", "warnings": "The optimiser's points go through the program's interface for dynamics, which can warn of a trajectory's energy whenever the search jumps to an unrelated structure. A real change of electronic state at a given structure shows against its single point, and is then listed as a doubt."}, "known_errors": ["This sort of step missed our check against measurements. Against 4 measured apparent activation energies, of silanes with silica's OH and of water with Al–CH₃, with zero-point terms added, r²SCAN+rVV10 was off by 0.27 eV on average (31% of their mean size), and too low in 2. On the same structures the error was 0.26 eV (30%) in HSE06-D3(BJ), 0.28 eV (33%) in rev-vdW-DF2, 0.48 eV (56%) in RPBE. Of 5 differences over 0.3 eV between those cases, r²SCAN+rVV10 had the right sign in 3, and was off by 0.45 eV (55%) on average. One reference was measured in supercritical CO₂, and one is our slope through two measured rates. No barrier of a metal precursor, or on a nitride, was checked. As a rough test of energies, one molecule's ligand exchanges in r²SCAN+rVV10 released this share of a whole cycle's measured heat, which includes the film's condensation: 72% for Al₂O₃.", "In 97 random steps of this kind, searched with one potential, a second search with twice the tries found a path more than 0.1 eV lower, or one with no barrier, in 16, where barriers averaged 0.9 eV. Three slower ones hadn't ended, and neither search can find a mechanism that wasn't among its routes.", "On our structures, mostly of non-metals, VASP's single points repeated 133 of r²SCAN+rVV10's barriers to 0.008 eV on average (1% of their mean size), and 159 reaction energies to 0.012 eV (1%). A finer k-mesh moved such values by under 0.01 eV on average (under 1%), and by 0.17 eV at most.", "Energies are electronic ones, extrapolated to no smearing, with no zero-point, thermal or entropy terms and no spin–orbit coupling. They hold for this slab and coverage, and the slab's size wasn't varied for this case."], "reacting_bonds": {"site_and_mechanism": "at an OH bonded to one Si, with that group's own hydrogen, from a start that also touches an OH bonded to one Si (as the search began, since a pair that it drew together doesn't meet on the path)", "bonds_to_form": ["H144–N162", "Hf151–O141"], "bonds_to_break": ["O141–H144"], "pairs_that_the_search_drew_together": ["Hf151–O135"], "bonds_free_to_break_or_stay": ["Hf151–N162"]}, "outcome": "No barrier was found along this path. DFT followed it downhill to the reacted state. It starts 0.26 eV below the reactants apart, with the gas's nearest atom 3.0 Å from one of the surface's. The gas can also stay whole, as the adsorbed complex, and the barrier from that is unknown. The path's largest rise is from the path's end to the products apart.", "values": [{"quantity": "barrier from the path's start to its end", "definition": "No saddle was found, in r²SCAN+rVV10. The other methods didn't test that.", "eV": {"r²SCAN+rVV10": 0.0}}, {"quantity": "largest rise", "definition": "Each method's own largest rise from one state to a later one, between the reactants and the products, among the states that it calculated, but for the adsorbed complex. In r²SCAN+rVV10 it's from the path's end to the products apart.", "eV": {"r²SCAN+rVV10": 0.45, "HSE06-D3(BJ)": 0.29, "rev-vdW-DF2": 0.31, "RPBE": 0.19, "ωB97M-V": 0.46}, "agreement": "The slab's 4 methods with dispersion span 0.17 eV, or 38% of r²SCAN+rVV10's value.", "zero_point_term_to_add_eV": {"r²SCAN+rVV10": -0.1}}, {"quantity": "adsorption energy", "definition": "The energy of the adsorbed complex less that of the reactants apart. It's negative where the gas binds, before it reacts. Places near the reacting sites were searched, and DFT also began from the lowest pose of a separate search over the whole face.", "eV": {"r²SCAN+rVV10": -1.04, "HSE06-D3(BJ)": -1.03, "rev-vdW-DF2": -0.86, "RPBE": 0.7, "ωB97M-V": -1.05}, "agreement": "The slab's 4 methods with dispersion agree on the sign, and span 0.19 eV, or 18% of r²SCAN+rVV10's value. RPBE, without dispersion, has the opposite sign to r²SCAN+rVV10."}, {"quantity": "reaction energy", "definition": "The energy of the products apart less that of the reactants apart. It's negative where the step releases energy. The surface after was relaxed from this path's end, and may not be in its lowest form.", "eV": {"r²SCAN+rVV10": -1.56, "HSE06-D3(BJ)": -1.71, "rev-vdW-DF2": -1.42, "RPBE": -0.54, "ωB97M-V": -1.64}, "agreement": "The slab's 4 methods with dispersion agree on the sign, and span 0.29 eV, or 19% of r²SCAN+rVV10's value. RPBE, without dispersion, has the same sign as r²SCAN+rVV10."}, {"quantity": "reaction energy before anything leaves", "definition": "The energy of the path's end less that of the reactants apart.", "eV": {"r²SCAN+rVV10": -2.01, "HSE06-D3(BJ)": -1.99, "rev-vdW-DF2": -1.73, "RPBE": 0.19, "ωB97M-V": -2.1}, "agreement": "The slab's 4 methods with dispersion agree on the sign, and span 0.37 eV, or 18% of r²SCAN+rVV10's value. RPBE, without dispersion, has the opposite sign to r²SCAN+rVV10."}, {"quantity": "desorption energy of what leaves", "definition": "The energy of the products apart less that of the path's end. It includes the surface's relaxation afterwards, and no barrier to it was searched for.", "eV": {"r²SCAN+rVV10": 0.45, "HSE06-D3(BJ)": 0.29, "rev-vdW-DF2": 0.31, "RPBE": -0.73, "ωB97M-V": 0.46}, "agreement": "The slab's 4 methods with dispersion agree on the sign, and span 0.17 eV, or 38% of r²SCAN+rVV10's value. RPBE, without dispersion, has the opposite sign to r²SCAN+rVV10.", "zero_point_term_to_add_eV": {"r²SCAN+rVV10": -0.1}}], "notes": ["A separate search over sites and conformers found no product of this equation alone that lies more than 0.05 eV below this path's."], "states": {"about": "All of these are r²SCAN+rVV10's, unless a key names another method. An atom's number is its place in the cell, and a bonded neighbour is any atom within about 1.3 times the sum of the covalent radii, which at a saddle can be a mere contact. Energies count from the surface before the step, with any arriving gas far away. Stiff vibrations are the harmonic ones above 1300 cm⁻¹, of the atoms around the reacting bonds alone. A slab's gap and edges are those of the whole thin slab at its k-points, surface states and underside included, so they aren't the material's own. Where a molecule has no bound empty level, its LUMO is a state of its box. The dipole is the whole cell's, and is positive where its positive end is on top.", "in_order": [{"state": "the surface before the step", "is": "a minimum", "lengths_Å": {"O141–H144": 0.97}, "stiff_vibrations_per_cm": [3636, 3640], "bonded_neighbours_Å": {"O135": "H138 0.97, Si87 1.63", "O141": "H144 0.97, Si90 1.63", "H144": "O141 0.97"}, "bader_charges_e": {"O135": -1.46, "O141": -1.46, "H144": 0.61}, "gap_eV": {"r²SCAN+rVV10": 4.69, "HSE06-D3(BJ)": 5.07}, "band_edges_from_the_vacuum_eV": {"r²SCAN+rVV10": {"highest_filled": -6.61, "lowest_empty": -1.92}, "HSE06-D3(BJ)": {"highest_filled": -7.25, "lowest_empty": -2.17}}, "dipole_e_Å": -1.2}, {"state": "the arriving gas", "is": "a molecule of HfC₈H₂₄N₄", "lengths_Å": {"Hf151–N162": 2.04}, "bonded_neighbours_Å": {"Hf151": "N153 2.03, N171 2.03, N180 2.04, N162 2.04", "N162": "C161 1.44, C163 1.45, Hf151 2.04"}, "bader_charges_e": {"Hf151": 2.4, "N162": -1.27}, "homo_lumo_gap_eV": {"r²SCAN+rVV10": 4.44, "HSE06-D3(BJ)": 4.79}}, {"state": "the adsorbed complex", "is": "a minimum off the path, the lowest that was found with the gas whole, which may lie at another site", "energy_eV": -1.04, "lengths_Å": {"Hf151–N162": 2.03, "N153–H149": 1.77, "N180–H142": 1.9}, "bonded_neighbours_Å": {"H142": "O139 0.98", "H149": "O146 0.99", "Hf151": "N171 2.00, N162 2.03, N153 2.06, N180 2.07", "N153": "C154 1.45, C152 1.46, Hf151 2.06", "N162": "C161 1.45, C163 1.45, Hf151 2.03", "N180": "C179 1.46, C181 1.46, Hf151 2.07"}, "bader_charges_e": {"H142": 0.63, "H149": 0.63, "Hf151": 2.39, "N153": -1.28, "N162": -1.27, "N180": -1.27, "sum over the atoms from the gas": 0.14}, "gap_eV": {"r²SCAN+rVV10": 4.3, "HSE06-D3(BJ)": 4.67}, "dipole_e_Å": -0.16}, {"state": "the path's start", "is": "no minimum, but the point from which DFT's free relaxation began, as the potential's search placed it", "energy_eV": -0.26, "lengths_Å": {"H144–N162": 3.78, "Hf151–O141": 4.34, "O141–H144": 0.97, "Hf151–O135": 5.74, "Hf151–N162": 2.05}}, {"state": "the path's end", "is": "a minimum", "energy_eV": -2.01, "lengths_Å": {"H144–N162": 1.02, "Hf151–O141": 2.19, "O141–H144": 2.38, "Hf151–O135": 4.4, "Hf151–N162": 2.32}, "bonded_neighbours_Å": {"O135": "H138 0.98, Si87 1.63", "O141": "Si90 1.60, Hf151 2.19", "H144": "N162 1.02", "Hf151": "N171 2.02, N180 2.03, N153 2.09, N162 2.32, O141 2.19", "N162": "H144 1.02, C161 1.47, C163 1.48, Hf151 2.32"}, "bader_charges_e": {"O135": -1.47, "O141": -1.59, "H144": 0.4, "Hf151": 2.47, "N162": -1.12}, "gap_eV": {"r²SCAN+rVV10": 3.16, "HSE06-D3(BJ)": 3.5}, "dipole_e_Å": -0.75}, {"state": "the surface after the step", "is": "a minimum", "lengths_Å": {"Hf151–O141": 2.03, "Hf151–O135": 4.77}, "stiff_vibrations_per_cm": [3553], "bonded_neighbours_Å": {"O135": "H138 0.97, Si87 1.64", "O141": "Si90 1.61, Hf151 2.03", "Hf151": "N171 2.01, N153 2.01, N180 2.01, O141 2.03"}, "bader_charges_e": {"O135": -1.47, "O141": -1.57, "Hf151": 2.43}, "gap_eV": {"r²SCAN+rVV10": 4.04, "HSE06-D3(BJ)": 4.41}, "band_edges_from_the_vacuum_eV": {"r²SCAN+rVV10": {"highest_filled": -5.31, "lowest_empty": -1.27}, "HSE06-D3(BJ)": {"highest_filled": -5.94, "lowest_empty": -1.53}}, "dipole_e_Å": -0.66}, {"state": "the leaving gas", "is": "a molecule of C₂H₇N", "lengths_Å": {"H144–N162": 1.01}, "bonded_neighbours_Å": {"H144": "N162 1.01", "N162": "H144 1.01, C163 1.45, C161 1.45"}, "bader_charges_e": {"H144": 0.34, "N162": -1.03}, "homo_lumo_gap_eV": {"r²SCAN+rVV10": 5.14, "HSE06-D3(BJ)": 5.58}}]}, "structures": {"about": "Positions in Å of the reacting groups and the atoms that hold them, with the vacuum along +z. The slab is periodic in its plane, so two bonded atoms may be printed a cell apart. The minima and saddles are r²SCAN+rVV10's.", "the path's start": "Si87 8.12 6.02 13.02; Si90 10.47 7.82 13.02; O135 8.64 5.19 14.32; H138 8.45 4.24 14.25; O141 10.90 8.68 14.34; H144 11.83 8.94 14.35; Hf151 11.02 8.11 18.65; C152 11.30 6.65 21.45; N153 11.23 7.85 20.65; C154 11.50 9.04 21.42; H155 12.29 6.52 21.91; H156 10.57 6.68 22.28; H157 11.09 5.77 20.84; H158 10.78 9.16 22.24; H159 11.42 9.94 20.79; H160 12.51 9.03 21.87; C161 13.94 8.15 18.40; N162 12.78 8.93 18.01; C163 13.15 10.29 17.69; H164 14.51 8.62 19.21; H165 13.65 7.15 18.75; H166 14.64 8.00 17.56; H167 12.29 10.87 17.34; H168 13.92 10.33 16.90; H169 13.58 10.82 18.56; C170 11.57 5.14 17.66; N171 10.66 6.18 18.09; C172 9.34 5.65 18.39; H173 12.54 5.55 17.39; H174 11.18 4.61 16.78; H175 11.72 4.39 18.46; H176 8.66 6.45 18.70; H177 8.89 5.16 17.52; H178 9.38 4.91 19.21; C179 8.29 9.40 19.44; N180 9.39 9.33 18.51; C181 9.29 10.33 17.47; H182 8.40 8.67 20.23; H183 8.22 10.40 19.91; H184 7.32 9.22 18.94; H185 10.12 10.24 16.76; H186 8.35 10.22 16.89; H187 9.30 11.35 17.90", "the path's end": "Si87 8.11 6.01 13.00; Si90 10.49 7.83 13.12; O135 8.60 5.11 14.27; H138 8.42 4.17 14.10; O141 10.92 8.59 14.47; H144 13.19 8.49 15.21; Hf151 10.82 8.11 16.60; C152 11.71 6.96 19.41; N153 11.36 8.11 18.62; C154 11.47 9.30 19.43; H155 12.73 7.01 19.82; H156 11.04 6.85 20.29; H157 11.63 6.04 18.83; H158 10.85 9.23 20.34; H159 11.15 10.19 18.88; H160 12.51 9.48 19.78; C161 14.06 7.75 16.90; N162 13.05 8.59 16.21; C163 13.25 10.02 16.53; H164 13.87 7.80 17.97; H165 13.96 6.72 16.56; H166 15.07 8.11 16.68; H167 12.48 10.62 16.05; H168 14.22 10.36 16.18; H169 13.18 10.15 17.61; C170 10.96 5.06 16.49; N171 10.12 6.22 16.64; C172 8.83 5.88 17.22; H173 11.99 5.34 16.24; H174 10.60 4.39 15.69; H175 11.01 4.47 17.41; H176 8.16 6.74 17.21; H177 8.34 5.08 16.65; H178 8.94 5.54 18.26; C179 8.45 9.37 18.09; N180 9.38 9.49 16.98; C181 9.20 10.74 16.30; H182 8.67 8.48 18.68; H183 8.52 10.24 18.76; H184 7.41 9.31 17.73; H185 9.95 10.87 15.52; H186 8.19 10.80 15.85; H187 9.28 11.60 16.98"}, "run_times": ["search for the step's paths with the learned potential PET-MAD and D3(BJ) (187 atoms): 10,070 s on 16 vCPUs (AMD EPYC).", "first guesses at the step's saddles with the learned potential PET-MAD and D3(BJ) (187 atoms): 948 s on 16 vCPUs (AMD EPYC).", "searches for saddles and their ends with a learned potential, and not DFT, 3 runs (187 atoms): 26 to 235 s each on one shared H100.", "turning groups about their bonds, with no energies: 5 s on 4 vCPUs (AMD EPYC).", "relaxations with a learned potential, and not DFT, 2 runs (177 to 187 atoms): 38 to 40 s each on one shared H100.", "checks of the proposed structures with the learned potential PET-MAD and D3(BJ), 2 runs (187 atoms): 64 to 952 s each on 8 vCPUs (AMD EPYC).", "r²SCAN+rVV10 relaxation in our DFT code, with the learned potential PET-MAD choosing the steps, 11 runs (150 to 187 atoms): 64 to 315 s each on 16 vCPUs (AMD EPYC, AMD EPYC 9755).", "r²SCAN+rVV10 single point in our DFT code, with a search for lower electronic states, 13 runs (150 to 187 atoms): 88 to 268 s each on 16 vCPUs (AMD EPYC, Intel Xeon Platinum 8488C).", "r²SCAN+rVV10 relaxation of a molecule in our DFT code, with the learned potential PET-MAD choosing the steps (37 atoms): 97 s on 16 vCPUs (AMD EPYC).", "r²SCAN+rVV10 single point of a molecule in our DFT code, with a search for lower electronic states (37 atoms): 53 s on 16 vCPUs (AMD EPYC).", "r²SCAN+rVV10 search for saddles and their ends in our DFT code, with the learned potential PET-MAD choosing the steps (187 atoms): 7,477 s on 16 vCPUs (AMD EPYC).", "search for the lowest product with the learned potential PET-MAD and D3(BJ) (187 atoms): 1,063 s on 16 vCPUs (AMD EPYC).", "r²SCAN+rVV10 relaxation of a molecule in our DFT code, with the learned potential PET-MAD choosing the steps, 2 runs (10 atoms): 29 to 37 s each on 8 vCPUs (AMD EPYC).", "r²SCAN+rVV10 single point of a molecule in our DFT code, with a search for lower electronic states, 2 runs (10 atoms): 22 to 24 s each on 8 vCPUs (AMD EPYC).", "rev-vdW-DF2 single point of a molecule in our DFT code, with a search for lower electronic states (37 atoms): 39 s on 16 vCPUs (AMD EPYC).", "RPBE single point of a molecule in our DFT code, with a search for lower electronic states (37 atoms): 22 s on 16 vCPUs (AMD EPYC).", "HSE06-D3(BJ) single point of a molecule in our DFT code, with a search for lower electronic states (37 atoms): 14 s on one H200.", "ωB97M-V single point of a molecule in our DFT code, with a search for lower electronic states (37 atoms): 29 s on one H200.", "rev-vdW-DF2 single point of a molecule in our DFT code, with a search for lower electronic states (10 atoms): 24 s on 8 vCPUs (AMD EPYC).", "RPBE single point of a molecule in our DFT code, with a search for lower electronic states (10 atoms): 12 s on 8 vCPUs (Intel Xeon).", "HSE06-D3(BJ) single point of a molecule in our DFT code, with a search for lower electronic states (10 atoms): 30 s on 8 vCPUs (AMD EPYC).", "ωB97M-V single point of a molecule in our DFT code, with a search for lower electronic states (10 atoms): 47 s on 8 vCPUs (AMD EPYC).", "rev-vdW-DF2 single point in our DFT code, with a search for lower electronic states (150 atoms): 39 s on 16 vCPUs (AMD EPYC).", "RPBE single point in our DFT code, with a search for lower electronic states (150 atoms): 52 s on 16 vCPUs (AMD EPYC).", "HSE06-D3(BJ) single point in our DFT code, with a search for lower electronic states (150 atoms): 13 s on one H200.", "ωB97M-V single point in our DFT code, with a search for lower electronic states (150 atoms): 25 s on one H200.", "rev-vdW-DF2 single points on 3 structures in our DFT code, with a search for lower electronic states (187 atoms): 365 s on 16 vCPUs (AMD EPYC 9755).", "RPBE single points on 3 structures in our DFT code, with a search for lower electronic states (187 atoms): 304 s on 16 vCPUs (AMD EPYC 9755).", "HSE06-D3(BJ) single points on 3 structures in our DFT code, with a search for lower electronic states (187 atoms): 1,661 s on 16 vCPUs (AMD EPYC 9755).", "a run of our DFT code that needed more memory (177 atoms): 2,089 s on 16 vCPUs (AMD EPYC 9755).", "ωB97M-V single points on 3 structures in our DFT code, with a search for lower electronic states (187 atoms): 100 s on one H100.", "r²SCAN+rVV10 force constants by finite differences in our DFT code, 5 runs (37 to 187 atoms): 719 to 3,188 s each on 16 vCPUs (AMD EPYC, Intel Xeon, Intel Xeon Platinum 8488C).", "r²SCAN+rVV10 force constants by finite differences in our DFT code (10 atoms): 151 s on 8 vCPUs (AMD EPYC)."]}